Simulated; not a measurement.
{"formula": "C8H8CdN6S2", "space_group": "P2_1/c", "property": "spin–orbit splittings at the band edges", "method": {"name": "r²SCAN with spin–orbit coupling", "program": "dft", "known_error": "In our tests on 11 semiconductors with no atom heavier than tellurium, r²SCAN's split-off energies were typically 5% under the measured ones (in Carrier and Wei, arXiv:cond-mat/0403409), while its gaps are usually too narrow, and its spin splittings have had only one test against measurement (Sakano et al., arXiv:1205.3005)."}, "notes": ["The bands, and so the gap, were made self-consistent with spin–orbit coupling, with no atom moved.", "The crystal has an inversion, which with time reversal keeps every level twofold, so no band's spins are split.", "Coordinates of k are in the reciprocal axes of the conventional cell.", "The remaining notes are on the crystal's structure and ground state.", "The gap in r²SCAN+rVV10 is typically 20 to 30% too narrow, by our tests."], "structure": {"cell": {"a": 7.689, "b": 5.641, "c": 14.198, "beta": 107.77}, "sites": [["Cd", "2a", 0, 0, 0], ["C", "4e", 0.0833, -0.0015, 0.3972], ["C", "4e", 0.3555, 0.6881, 0.134], ["C", "4e", 0.4365, 0.0322, 0.0945], ["C", "4e", 0.4585, 0.199, 0.3282], ["N", "4e", 0.1196, 0.1746, 0.4429], ["N", "4e", 0.2915, 0.6031, 0.5857], ["N", "4e", 0.4108, 0.082, 0.854], ["H", "4e", 0.2647, 0.5455, 0.1378], ["H", "4e", 0.2821, 0.0166, 0.8393], ["H", "4e", 0.3583, 0.0744, 0.2863], ["H", "4e", 0.4342, 0.2085, 0.0647], ["S", "4e", 0.0294, 0.7448, 0.8323]], "relaxed_in": "r²SCAN+rVV10", "starting_structure": "a measured one from the Crystallography Open Database"}, "values": {"r²SCAN_gap_without_the_coupling_eV": 4.6, "r²SCAN_gap_with_the_coupling_eV": 4.6, "valence_top_at": "Γ", "conduction_bottom_at": "zone-boundary point k = (0.5, 0, 0)", "valence_spin_splitting_meV": 0, "valence_spin_splitting_coefficient_α_eV_Å": 0, "conduction_spin_splitting_meV": 0, "conduction_spin_splitting_coefficient_α_eV_Å": 0}, "ground_state": {"method": "r²SCAN+rVV10", "program": "dft", "energy_above_hull_meV_per_atom": 196, "magnetic_order": "none"}, "notes_on_the_results": {"notes": ["Without the coupling, neither edge is a threefold level that lies clear of the other bands, so no split-off energy is given.", "The remaining notes are on the crystal's structure and ground state.", "Its volume ends 6% smaller than in the measured structure from which it began. The calculation leaves out thermal and zero-point expansion."]}, "run_times": {"this_property": ["r²SCAN single point, 2 runs (50 atoms): 8 s (18 k-points) and 16 s (72 k-points) on 16 vCPUs (AMD EPYC).", "r²SCAN single point with band energies, 2 runs (50 atoms, 18 k-points): 11 s (bands at 21 k-points) and 22 s (bands at 58 k-points) on 16 vCPUs (AMD EPYC).", "r²SCAN+SOC single point with band energies (50 atoms, 18 k-points, with a search for the band edges over many further k-points): 36 s on 16 vCPUs (AMD EPYC).", "Together these used 25 vCPU-minutes."]}}